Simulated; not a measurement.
{"fragment": "H", "formula": "H", "covered_by": "B*, 38 in the cell, or 23.6 a nm²", "face": "Ir(111)", "about": "Part of a network of reactions for the thermal atomic layer deposition of Ir on itself. The slab was cut from the crystal at rev-vdW-DF2's lattice (a = 3.859 Å), and is 11.1 Å thick, with its lowest 67% of atoms held. In rev-vdW-DF2's tests of this slab with Cl, CO and an adatom, a finer k-mesh than the energies' moved an energy of adsorption by up to 0.02 eV (1.0%), a wider cell (where the site was the same) by 0.05 eV (2.3%), and more held layers by 0.06 eV (2.9%), where the percentages are of those energies' mean size.", "method": "Plane-wave PAW DFT in our DFT code. rev-vdW-DF2 made the structures and vibrations, from starts that learned potentials proposed, and r²SCAN+rVV10, optB88-vdW and RPBE are single points on those structures. optB88-vdW is close kin to rev-vdW-DF2, so their agreement shows little. RPBE has no dispersion, so it binds large fragments too weakly, to the slab and to each other. A star marks what is adsorbed. Energies are electronic, with no zero-point energy unless they say so. PET-MAD ran with D3 dispersion. The slab is Ir150, with its lowest 100 atoms held, in a cell of 1.61 nm² by 27.5 Å, with a dipole correction. Its k-mesh is 2×2 shifted for structures and 3×3 shifted for energies, which are extrapolated from a Gaussian smearing of 0.2 eV. Each energy had a search for lower electronic states. rev-vdW-DF2's also tested for a magnet, and the other methods have spin only where it found one. In a bond or a structure the slab's atoms are marked (s) and the layer's (l), and z is from the slab's highest atom under the layer alone. Atoms count as bonded within 1.22 times the sum of their covalent radii plus 0.1 Å, and hollows of different stacking aren't told apart. Wavenumbers are with the slab held still, so by the reduced mass the stretch of a bond to one of its atoms is too low, by up to about half where that atom is much the lighter. The layer is held still too, so the stretch of a heavy atom's bond to one of its light atoms can be several times too low. The layer serves as the surface. Its atoms stay near their places in the lowest arrangement found in which all touch the slab, and none of the slab's moves by over about 1.8 Å. Each energy is taken against that layer alone. Whatever the equation names is added to the whole layer. Whether such a layer would form, or last at a process's temperature, isn't tested here.", "the_layer_alone_in_rev-vdW-DF2": {"copies_by_their_bonds": {"B to 3 Ir": 15, "B to 2 Ir": 12, "B to 1 Ir": 11}, "contacts_of_bonding_length_between_copies": {"B–B": 60}}, "known_errors": ["Against 9 binding energies of H, O and small molecules on Ru, Rh and Ir, derived from measurements, the mean absolute error was 0.33 eV (29% of the mean size) in rev-vdW-DF2, 0.49 (43%) in r²SCAN+rVV10, 0.33 (29%) in optB88-vdW and 0.29 (25%) in RPBE. In rev-vdW-DF2, all of them were too strong. RPBE's error is mostly that of NH₃ and two alkanes, which it binds too weakly or not at all. In rev-vdW-DF2, 7 differences between them of over 0.2 eV (0.61 on average) were 25% off, and 100% had the right sign. So rev-vdW-DF2 missed our pass mark (0.2 eV and 25%, with differences under 50% off and 85% right in sign). Trends between faces are barely tested. No measured case had a halogen, a precursor or a large ligand, or was on Mo or a compound.", "That check is of clean faces. Among spectators only two values were checked, water's binding among O on Ru and CO's barrier to burning among O on Rh (with 0.44 of a layer, against the measured 0.5), and the mean absolute error was 0.18 eV (20% of the mean size) in rev-vdW-DF2, 0.33 (37%) in r²SCAN+rVV10, 0.18 (21%) in optB88-vdW and 0.27 (30%) in RPBE. These are too few for a pass.", "A lower arrangement may exist. A fragment that is no step's reactant has seldom had such a start.", "Of 161 random states and tops on covered faces, a search twice as long from another seed found one lower by over 0.1 eV for 29 (18%), by 1.12 eV at most, and only a higher one for 25. It found one for 1 of the 2 that had none.", "In 14 random cases with no spin in the narrower cells, VASP's r²SCAN+rVV10 gave the saddles' heights over their two ends within 0.008 eV of this program's on average (1.0% of their mean size), and 0.04 eV at worst."], "search": "The learned potential PET-MAD relaxed 32 starts. Another learned potential relaxed the lowest again, with more starts. DFT relaxed 4 of the proposed structures.", "reaction": "0.5 H2(g) → H*", "its_energy_eV": {"covered": {"rev-vdW-DF2": -0.76, "r²SCAN+rVV10": -0.89, "optB88-vdW": -0.69, "RPBE": -0.64, "range": "0.25 eV, 34% of their mean size (0.20 eV without RPBE)", "signs": "agree"}, "clean": {"rev-vdW-DF2": -0.5, "r²SCAN+rVV10": -0.62, "optB88-vdW": -0.47, "RPBE": -0.37}}, "rise_from_the_clean_face_eV": {"rev-vdW-DF2": -0.26, "r²SCAN+rVV10": -0.27, "optB88-vdW": -0.22, "RPBE": -0.26, "range": "0.05 eV, 20% of their mean size (0.05 eV without RPBE)", "signs": "agree"}, "in_rev-vdW-DF2": {"bonded": "H to 2 B", "bonded_on_the_clean_face": "H to 1 Ir", "bonds_to_the_slab_Å": {"H1–B(l)": [1.33, 1.37]}, "bader_charge_e": -0.64, "work_function_eV": {"the_layer_alone": 5.33, "with_it": 5.21}, "wavenumbers_cm-1": "684 1302 1842", "structure_Å": "H1 0.00 0.00 2.36; B(l) -1.09 -0.57 1.76; B(l) 0.46 0.15 1.11"}, "notes": ["Some of the clean face's values are from a cell of another width."], "run_times": ["a search for a fragment's layers with the learned potential PET-MAD (188 atoms): 7,810 s on 16 vCPUs (Intel Xeon).", "anneals by molecular dynamics, and relaxations with a learned potential, and not DFT (188 atoms): 107 s on one shared H100.", "relaxations with a learned potential, and not DFT, 2 runs (188 to 189 atoms): 2 to 3 s each on one shared H100.", "rev-vdW-DF2 relaxation of a slab in our DFT code, 8 runs (188 to 189 atoms): 295 to 531 s each on 16 vCPUs (AMD EPYC, Intel Xeon).", "a run of our DFT code that needed more memory, 2 runs (188 to 189 atoms): 240 to 394 s each on 16 vCPUs (AMD EPYC, Intel Xeon).", "rev-vdW-DF2 single point on a slab in our DFT code, with a search for lower electronic states, 2 runs (188 to 189 atoms): 1,387 to 2,193 s each on 32 vCPUs (Intel Xeon).", "a search for a fragment's poses with the learned potential PET-MAD (189 atoms): 171 s on 16 vCPUs (AMD EPYC).", "r²SCAN+rVV10 single point on a slab in our DFT code, with a search for lower electronic states, 2 runs (188 to 189 atoms): 783 to 907 s each on 16 vCPUs (AMD EPYC).", "optB88-vdW single point on a slab in our DFT code, with a search for lower electronic states, 2 runs (188 to 189 atoms): 251 to 272 s each on 16 vCPUs (AMD EPYC).", "RPBE single point on a slab in our DFT code, with a search for lower electronic states, 2 runs (188 to 189 atoms): 331 to 408 s each on 16 vCPUs (AMD EPYC, Intel Xeon).", "rev-vdW-DF2 single point on a slab in our DFT code, with a search for lower electronic states (188 atoms): 205 s on 16 vCPUs (Intel Xeon).", "rev-vdW-DF2 force constants of an adsorbate by finite differences in our DFT code (189 atoms): 331 s on 16 vCPUs (AMD EPYC)."]}